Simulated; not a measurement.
{"formula": "Cu2GeS3", "space_group": "P31m", "property": "Bader charges", "method": {"name": "r²SCAN, with Bader's analysis of the density", "program": "our DFT code", "known_error": "In our tests on over 100 crystals, our DFT code's and VASP's mean charges of an element differed by 0.01 e in the median, and by about 0.3 e at most, in perchlorates, where our DFT code's match a calculation with all the electrons."}, "notes": ["Sites are numbered by element in the order of the structure's list, and are given only where an element's atoms differ by 0.05 e or more.", "A Bader charge is not an oxidation state: in a salt it's usually smaller, and in an alloy it also counts how the atoms share the space.", "Our own script averages the atoms' charges, and gives any maximum of the density on a bond between two like atoms of a non-metal or metalloid to those atoms.", "Electrons between the atoms, as in an electride, count as an atom's unless the density has a maximum there."], "structure": {"cell": {"a": 6.454, "c": 6.15}, "sites": [["Cu", "1a", 0, 0, 0], ["Cu", "3c", 0.3291, 0, 0.4751], ["Ge", "2b", "1/3", "2/3", 0.0037], ["S", "1a", 0, 0, 0.3648], ["S", "2b", "1/3", "2/3", 0.3609], ["S", "3c", 0.3343, 0, 0.8456]], "relaxed_in": "r²SCAN", "starting_structure": "a calculated one from the Open Quantum Materials Database"}, "values": {"mean_charges_e": {"Cu": 0.56, "Ge": 1.21, "S": -0.78}, "charges_of_unlike_sites_e": {"S1": -0.88, "S2": -0.79, "S3": -0.74}, "mean_basin_volumes_Å3": {"Cu": 13.5, "Ge": 14.7, "S": 23.1}}, "ground_state": {"method": "r²SCAN", "program": "our DFT code", "energy_above_hull_meV_per_atom": 114, "magnetic_order": "none"}, "notes_on_the_results": {"notes": ["The remaining notes are on the crystal's structure and ground state.", "Another structure of this formula, one from the Materials Project in space group Cc, lies 105 meV per atom below the crystal."]}, "run_times": {"this_property": ["Our DFT code, r²SCAN single point with Bader charges (12 atoms, 8×8×8 k-mesh): 50 s on 4 vCPUs (AMD EPYC)."]}}